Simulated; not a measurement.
{"formula": "SrCa2Pd", "space_group": "Pnma", "property": "optical response and colour of a metal", "method": {"name": "r²SCAN", "program": "dft", "known_error": "In our tests on 21 metals, its reflectance near 633 nm missed the measured one by 4 percentage points in the median, but by 19 to 28 in copper, TiN and AuAl₂, and in an earlier test by 38 in VN."}, "notes": ["The spectrum is that of independent particles, without local fields or spin–orbit coupling. The free electrons' damping isn't calculated, but taken as 0.1 eV. The transitions between bands are smeared by 0.1 eV, and their lifetimes, which would smooth peaks and dips, are left out.", "A reflectance is a flat surface's at normal incidence, and the colour is that of its mirror reflection in daylight. They and ε are means over polarisations. The film is free-standing and has that mean ε, and the sunlight is AM1.5G. The sphere is far smaller than the wavelength, and a value for a range is a mean over photon energy. The dip is the lowest clear local minimum from 390 to 750 nm, and its place is only rough.", "The lowest plasmon is taken as the first energy at which ε₁ rises through zero with an ε₂ under 2, or under 5 if that zero is sharp. The strongest peak of energy loss can lie far higher."], "structure": {"cell": {"a": 7.901, "b": 10.145, "c": 6.754}, "sites": [["Sr", "4c", 0.0407, 0.25, 0.1381], ["Ca", "8d", 0.1684, 0.0699, 0.6623], ["Pd", "4c", 0.3828, 0.25, 0.9264]], "relaxed_in": "r²SCAN", "starting_structure": "a calculated one from the Alexandria database"}, "values": {"unscreened_plasma_energy_of_free_electrons_eV": 2.33, "least_unscreened_plasma_energy_over_polarisations_eV": 1.97, "polarisation_of_plasmon_and_onset": "along c", "lowest_plasmon_eV": 5.34, "interband_onset_eV": null, "reflectance_percent": {"450 nm": 46, "550 nm": 62, "633 nm": 69, "650 nm": 70}, "permittivity_at_633_nm": {"ε1": -8.4, "ε2": 6.7}, "dip_in_reflectance": {"wavelength_nm": 410, "reflectance_percent": 34}, "interband_ε2": {"0.5 eV": 93, "0.75 eV": 45, "1 eV": 25, "1.25 eV": 19, "1.5 eV": 14, "2 eV": 6.3, "3 eV": 4.0, "5 eV": 2.2}, "plasmonic_quality_−ε1/ε2_at_633_nm": 1.2, "colour_CIELAB": {"L*": 83, "a*": -2, "b*": 16, "C*": 16}, "sunlight_absorbed_by_an_opaque_piece_percent": 35, "daylight_through_a_10_nm_film_percent": 55, "width_of_hyperbolic_range_eV": 0.0, "absorption_of_a_small_sphere_in_water_um2_per_um3": {"400 to 700 nm": 50, "700 to 1350 nm": 6.7}, "mean_interband_ε2_from_800_to_2500_nm": 34}, "ground_state": {"method": "r²SCAN", "program": "dft", "energy_above_hull_meV_per_atom": 26, "magnetic_order": "none"}, "notes_on_the_results": {"notes": ["The free electrons' plasma energy is 2.33 eV (2.2 along a, 2.0 along b and 2.7 along c). The plasmon is given for light polarised along c, where the crystal conducts best. With the transitions between bands, the lowest plasmon lies at 5.34 eV, where that polarisation's ε₁ rises through zero and ε₂, with the free electrons' part, is 1.7. By axis, the lowest plasmons are: none under 8 eV (a zero at 0.27 eV is too damped) along a, 5.54 eV along b and 5.34 eV along c.", "Up to 8 eV, the mean ε₂ of the transitions between bands has a local peak of 4.5 at 3.2 eV. For light polarised along c, the ε₂ of the transitions between bands is already over 1 at 0.3 eV, the lowest energy that is looked at, so no onset is given. A clear window, in which it stays under 1 just above the plasmon, is looked for only where the plasmon lies under 5 eV.", "At 633 nm, depending on the polarisation, it reflects 63% along a, 73% along b and 70% along c, a contrast of 10 points.", "Between 0.5 and 5 eV, a small sphere of it in water absorbs with its most prominent peak at 2.67 eV, where its cross-section for each volume is 85 μm² per μm³ and ε is −3.0 + 2.7i for the polarisation that absorbs most. The sphere's plasmon needs ε₁ near −3.5 and a small ε₂.", "From 5.35 eV to 6.11 eV, ε₁ is negative for one polarisation and positive for another, and that is the widest of several such stretches. But to count as hyperbolic it has to be larger in size than ε₂ in both, and no such range is 0.05 eV wide. Within that stretch it comes nearest at 5.64 eV, where ε is −0.45 + 1.8i along a, 0.20 + 1.9i along b and 0.41 + 1.9i along c."]}, "run_times": {"this_property": ["r²SCAN single point with independent-particle optics (16 atoms, 120 k-points, 60-point k-mesh for the optics, 322 bands, k·p interpolation between the k-points): 2.4 min on 16 vCPUs (Intel Xeon)."]}}